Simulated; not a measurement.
{"formula": "Ti2FeRh9", "space_group": "P4/mmm", "property": "electric field gradients and quadrupole couplings", "method": {"name": "r²SCAN", "program": "dft", "known_error": "In our tests on 74 crystals, none a known magnet or with a U, 83 quadrupole couplings lay typically 10% from the measured ones, but small ones can be far off, and in four salts with nearly degenerate d orbitals Fe's Mössbauer splittings were mostly 1.6 to 3 times too large."}, "notes": ["The gradients are for atoms at rest. Vzz is the tensor's principal value of largest size. A coupling is the size of eQVzz/h, for the isotope's tabulated quadrupole moment Q (Stone, IAEA, INDC(NDS)-0833, 2021). A site's number counts its element's sites in the structure's order.", "The gradients are those of the magnetic state, whose order, uneven filling of the orbitals or slight distortion can give a site a gradient or an asymmetry that the structure's symmetry forbids. Where it makes a site's atoms differ, the largest is given. An NQR line leaves out the hyperfine field of that order, which would split it.", "The remaining notes are on the crystal's structure and ground state.", "r²SCAN puts the magnetic metals Cr, Fe and Co too low in energy beside many of their compounds, so one that has been made can seem unstable, most of all where that element is among its competing phases.", "r²SCAN can give a metal moments that are too large, or that the real one lacks, and can choose the wrong order."], "caution": "Some of these results are doubtful; see the notes after them.", "values": {"sites": {"Ti": {"Vzz_1e21_V_per_m2": -0.26, "asymmetry": 0.0, "Vzz_axis": "along c", "isotope": "49Ti", "quadrupole_coupling_size_MHz": 1.58, "highest_NQR_line_MHz": 0.338}, "Fe": {"Vzz_1e21_V_per_m2": 0.15, "asymmetry": 0.0}, "Rh1": {"Vzz_1e21_V_per_m2": 0.39, "asymmetry": 0.0}, "Rh2": {"Vzz_1e21_V_per_m2": -3.58, "asymmetry": 0.26}, "Rh3": {"Vzz_1e21_V_per_m2": -4.39, "asymmetry": 0.0}, "Rh4": {"Vzz_1e21_V_per_m2": -2.21, "asymmetry": 0.05}}}, "structure": {"cell": {"a": 3.805, "c": 11.422}, "sites": [["Ti", "2g", 0, 0, 0.3323], ["Fe", "1a", 0, 0, 0], ["Rh", "1c", 0.5, 0.5, 0], ["Rh", "2e", 0, 0.5, 0.5], ["Rh", "2h", 0.5, 0.5, 0.3323], ["Rh", "4i", 0, 0.5, 0.1642]], "relaxed_in": "r²SCAN", "starting_structure": "a calculated one from the Alexandria database"}, "ground_state": {"method": "r²SCAN", "program": "dft", "energy_above_hull_meV_per_atom": 7, "magnetic_order": "ferromagnetic"}, "notes_on_the_results": {"notes": ["At Fe, Rh1, Rh2, Rh3 and Rh4, a coarser mesh of k-points may change the gradient by up to a quarter, or by 0.04 × 10²¹ V/m² where it is small."]}, "run_times": {"this_property": ["r²SCAN single point with electric field gradients, 2 runs (12 atoms, spin-polarised): 31 s (486 k-points) and 59 s (1,152 k-points) on 16 vCPUs (AMD EPYC)."]}}